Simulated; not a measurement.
{"formula": "Pt2PdAl", "space_group": "Fmmm", "property": "surface energy and work function", "of": {"face": "(1 1 1)", "termination": "Pt, with PtAl at 0.20 Å beneath it as cut"}, "method": {"name": "r²SCAN on a slab", "program": "dft", "known_error": "In our r²SCAN tests, work functions were 0.2 eV too low on average and up to 0.7 (37 faces of 16 crystals), and five elements' mean surface energies within 21% of measurement; compounds' are untested."}, "notes": ["The surface stress is rough: in our test on one face of a metal, it went from 0.8 to 1.9 N/m with the mesh and the thickness.", "The cut breaks 15.3 Pt–Al (2.52 to 2.71 Å), 15.3 Pt–Pd (2.78 to 2.79 Å), 7.6 Pd–Al (3.02 Å) and 7.6 Pt–Pt (2.78 Å) bonds per nm², for the two new faces together.", "The slab is bare and stoichiometric. A learned potential (PET-OMat) chose its cut and starting positions, from which r²SCAN relaxed it, with its middle held. A reconstruction may have been missed, and no other thickness was tried.", "The values leave out spin–orbit coupling."], "values": {"surface_energy_J_per_m2": 1.76, "work_function_eV": 5.05, "tensile_surface_stress_averaged_over_directions_N_per_m": 2.2, "outer_atoms_move_out_from_slab_middle_A": {"Pt": -0.12}}, "structure": {"cell": {"a": 7.648, "b": 7.71, "c": 7.958}, "sites": [["Pt", "8f", 0.25, 0.25, 0.25], ["Pt", "8h", 0, 0.2044, 0], ["Pd", "8g", 0.2987, 0, 0], ["Al", "8i", 0, 0, 0.2477]], "relaxed_in": "r²SCAN", "starting_structure": "a calculated one from the Alexandria database", "slab": {"atoms": 24, "thickness_A": 13.5, "surface_cell": {"a": 5.43, "b": 5.52, "gamma": 119.2}}}, "ground_state": {"method": "r²SCAN", "program": "dft", "energy_above_hull_meV_per_atom": 3, "magnetic_order": "none"}, "notes_on_the_results": {"notes": ["Another cut of this face gives 1.69 J/m²."]}, "run_times": {"this_property": ["The learned potential PET-OMat, first guess at the structure, which DFT may not use (8 atoms): 9 s on 4 vCPUs (AMD EPYC).", "The learned potential PET-OMat, screening and relaxations of candidate slabs, 3 runs (at most 112 atoms): from 26 s (1 face) to 3.5 min (12 faces) on 16 vCPUs, summing to 4.8 min.", "r²SCAN relaxation in a fixed cell, 6 runs (24 atoms, 49 k-points, cell with vacuum): from 35 s (4 steps) to 80 s (5 steps) on 16 vCPUs (Intel Xeon), summing to 5.8 min.", "r²SCAN single point, 9 runs: from 21 s (8 atoms, 1,700 k-points) to 65 s (24 atoms, 100 k-points, cell with vacuum) on 16 vCPUs (Intel Xeon), summing to 6.6 min.", "Together these used 4.6 vCPU-hours.", "These runs were for 6 cuts of its faces together."]}}